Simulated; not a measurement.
{"formula": "CeNpN3", "space_group": "Pnma", "property": "Bader charges", "method": {"name": "r²SCAN, with Bader's analysis of the density", "program": "our DFT code", "known_error": "In our tests on over 100 crystals, our DFT code's and VASP's mean charges of an element differed by 0.01 e in the median, and by about 0.3 e at most, in perchlorates, where our DFT code's match a calculation with all the electrons."}, "notes": ["A Bader charge is not an oxidation state: in a salt it's usually smaller, and in an alloy it also counts how the atoms share the space.", "Our own script averages the atoms' charges, and gives any maximum of the density on a bond between two like atoms of a non-metal or metalloid to those atoms.", "Electrons between the atoms, as in an electride, count as an atom's unless the density has a maximum there.", "The values leave out spin–orbit coupling.", "The remaining notes are on the crystal's structure and ground state.", "r²SCAN leaves the 4f electron of trivalent Ce at the Fermi level, which can make an insulator a metal. A partly filled 4f shell has several states in r²SCAN, and a calculation can end in one that is up to 0.1 eV per atom above the lowest.", "A partly filled 5f shell has several states in r²SCAN, and a calculation can end in one that is up to 0.1 eV per atom above the lowest, with another gap and another ranking of the magnetic orders. In our tests, r²SCAN's volumes for metals with moments on uranium, plutonium or americium ran from 6% too small to 15% too large.", "The ground state's moments on neptunium are the spins alone, without the orbital moments that spin–orbit coupling brings. The real moments on neptunium, and their order, may be quite different, and in many such metals they vanish.", "DFT can miss strong correlation in the 5f bands of neptunium, so the real states at the Fermi level may be quite different.", "r²SCAN can give a metal moments that are too large, or that the real one lacks, and can choose the wrong order."], "values": {"mean_charges_e": {"Ce": 1.99, "Np": 2.32, "N": -1.44}, "mean_basin_volumes_Å3": {"Ce": 17.8, "Np": 14.7, "N": 13.4}}, "structure": {"cell": {"a": 5.984, "b": 8.354, "c": 5.826}, "sites": [["Ce", "4c", 0.0489, 0.25, 0.4905], ["Np", "4a", 0, 0, 0], ["N", "4c", 0.4659, 0.25, 0.6061], ["N", "8d", 0.1913, 0.5538, 0.715]], "relaxed_in": "r²SCAN", "starting_structure": "a calculated one from the Alexandria database"}, "ground_state": {"method": "r²SCAN", "program": "our DFT code", "energy_above_hull_meV_per_atom": 7, "magnetic_order": "ferromagnetic"}, "notes_on_the_results": {"notes": ["The remaining notes are on the crystal's structure and ground state.", "Spin–orbit coupling takes the ground state's density of states at the Fermi level from 0.46 to 0.58 per eV per atom."]}, "run_times": {"this_property": ["Our DFT code, r²SCAN single point with Bader charges (20 atoms, 288 k-points, spin-polarised): 3.1 min on 16 vCPUs (Intel Xeon)."]}}